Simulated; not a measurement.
{"formula": "Sc4GeC2Bi", "space_group": "P-6m2", "property": "Bader charges", "method": {"name": "r²SCAN, with Bader's analysis of the density", "program": "our DFT code", "known_error": "In our tests on over 100 crystals, our DFT code's and VASP's mean charges of an element differed by 0.01 e in the median, and by about 0.3 e at most, in perchlorates, where our DFT code's match a calculation with all the electrons."}, "notes": ["A Bader charge is not an oxidation state: in a salt it's usually smaller, and in an alloy it also counts how the atoms share the space.", "Our own script averages the atoms' charges, and gives any maximum of the density on a bond between two like atoms of a non-metal or metalloid to those atoms.", "Electrons between the atoms, as in an electride, count as an atom's unless the density has a maximum there.", "The values leave out spin–orbit coupling."], "structure": {"cell": {"a": 3.397, "c": 14.203}, "sites": [["Sc", "2g", 0, 0, 0.3215], ["Sc", "2h", "1/3", "2/3", 0.1516], ["Ge", "1a", 0, 0, 0], ["C", "2i", "2/3", "1/3", 0.2419], ["Bi", "1d", "1/3", "2/3", 0.5]], "relaxed_in": "r²SCAN", "starting_structure": "a calculated one from the Open Quantum Materials Database"}, "values": {"mean_charges_e": {"Sc": 1.66, "Ge": -1.25, "C": -2.24, "Bi": -0.9}, "mean_basin_volumes_Å3": {"Sc": 10.7, "Ge": 28.8, "C": 18.4, "Bi": 33.5}}, "ground_state": {"method": "r²SCAN", "program": "our DFT code", "energy_above_hull_meV_per_atom": 10, "magnetic_order": "none"}, "run_times": {"this_property": ["Our DFT code, r²SCAN single point with Bader charges (8 atoms, 900 k-points): 25 s on 4 vCPUs (AMD EPYC)."]}}